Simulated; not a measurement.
{"formula": "Ba(BF4)(PF6)", "space_group": "P-62m", "property": "phonon spectrum", "method": {"name": "harmonic phonons by finite displacements in r²SCAN", "program": "Our DFT code for the forces and phonopy 4.13 for the interpolation, with our own scripts for the force constants and sums", "known_error": "In our tests of r²SCAN, 11 of 136 crystals with a measured structure had an imaginary mode, and in 7 crystals whose lowest mode was at 20i to 73i cm⁻¹, VASP's lay within 9 cm⁻¹ of it."}, "notes": ["The force constants are from frozen waves at 4 distinct wavevectors, on a superlattice that is at least 12 Å across.", "The LO–TO splitting is from Born charges and ε∞ found by perturbation theory in our DFT code with r²SCAN.", "The optical frequencies at Γ are without the shift of the longitudinal modes.", "The zone's boundary is listed only where a wave doubles the cell.", "The dispersion's lines are in the reciprocal axes of the conventional cell, and run from Γ up to the wave that doubles the primitive cell. A point with * is interpolated, which is least sure for the lowest branches, and can make a real mode imaginary. At ζ = 0 the longitudinal modes have their shift for that direction. Only the lowest and the highest modes are listed, and … stands for the rest.", "A negative frequency is an imaginary one.", "The remaining notes are on the crystal's structure and ground state.", "The gap of a halide in r²SCAN is typically 25 to 35% too narrow, by our tests."], "caution": "Some of these results are doubtful; see the notes after them.", "structure": {"cell": {"a": 10.407, "c": 6.171}, "sites": [["Ba", "1a", 0, 0, 0], ["Ba", "2d", "1/3", "2/3", 0.5], ["B", "3g", 0.2486, 0, 0.5], ["P", "3f", 0.5623, 0, 0], ["F", "3f", 0.4098, 0, 0], ["F", "3f", 0.7174, 0, 0], ["F", "6i", 0.1717, 0, 0.3148], ["F", "6k", 0.1264, 0.39, 0.5], ["F", "12l", 0.1276, 0.6276, 0.1861]], "relaxed_in": "r²SCAN", "starting_structure": "a calculated one from the Materials Project"}, "values": {"has_imaginary_modes": true, "most_imaginary_frequency_cm-1": -40, "most_imaginary_at": "L", "highest_frequency_cm-1": 1150, "optical_frequencies_at_gamma_cm-1": [-38, -28, -28, 15, 15, 15, 33, 33, 46, 46, 48, 48, 52, 53, 53, 57, 61, 61, 63, 71, 71, 72, 72, 81, 82, 82, 82, 86, 86, 88, 106, 106, 110, 110, 112, 113, 141, 141, 146, 151, 152, 152, 294, 294, 295, 296, 296, 297, 307, 307, 307, 339, 341, 341, 343, 343, 347, 443, 443, 444, 461, 462, 462, 462, 462, 462, 525, 525, 525, 525, 527, 528, 532, 533, 533, 535, 535, 539, 539, 542, 542, 550, 550, 552, 552, 552, 558, 558, 558, 574, 736, 736, 736, 778, 778, 780, 780, 791, 801, 801, 804, 836, 863, 885, 885, 1046, 1046, 1056, 1056, 1057, 1057, 1077, 1080, 1122], "highest_longitudinal_frequency_at_gamma_cm-1": 1134, "frequencies_at_zone_boundary_cm-1": {"L": [-40, -34, -24, -22, 24, 29, 31, 34, 35, 35, 42, 45, 48, 49, 51, 52, 56, 57, 59, 61, 61, 63, 65, 67, 68, 70, 70, 73, 76, 81, 84, 86, 91, 106, 109, 123, 124, 124, 126, 126, 137, 138, 146, 147, 164, 295, 295, 295, 296, 296, 297, 307, 307, 308, 339, 342, 342, 342, 342, 347, 442, 442, 443, 462, 462, 462, 462, 462, 462, 524, 524, 525, 526, 528, 529, 530, 533, 533, 534, 539, 541, 542, 545, 551, 553, 554, 555, 555, 556, 558, 559, 560, 562, 736, 736, 736, 777, 790, 790, 800, 801, 802, 802, 810, 825, 867, 872, 876, 1041, 1047, 1050, 1068, 1068, 1069, 1078, 1084, 1146], "A": [-38, -38, 18, 25, 28, 28, 31, 31, 34, 34, 35, 40, 41, 41, 48, 53, 53, 54, 56, 59, 59, 68, 68, 72, 72, 77, 77, 79, 79, 81, 86, 86, 93, 104, 106, 106, 107, 126, 126, 131, 141, 141, 150, 150, 165, 295, 295, 296, 296, 296, 297, 307, 307, 308, 339, 342, 342, 342, 342, 347, 442, 442, 444, 461, 462, 462, 462, 462, 462, 524, 524, 525, 525, 529, 530, 532, 533, 533, 535, 535, 538, 541, 541, 551, 551, 553, 553, 555, 558, 558, 558, 564, 565, 735, 735, 736, 777, 777, 788, 788, 801, 801, 803, 810, 863, 864, 875, 875, 1044, 1044, 1054, 1054, 1065, 1068, 1068, 1095, 1150], "M": [-22, -20, -19, -15, -10, 20, 20, 28, 31, 32, 38, 41, 42, 44, 45, 46, 51, 53, 56, 59, 59, 63, 63, 69, 72, 72, 73, 76, 81, 85, 85, 86, 96, 102, 102, 107, 111, 117, 134, 138, 146, 147, 152, 155, 175, 294, 294, 295, 296, 296, 297, 307, 307, 307, 339, 341, 341, 342, 343, 347, 443, 443, 444, 461, 461, 462, 462, 462, 462, 524, 525, 525, 525, 527, 529, 531, 533, 533, 534, 536, 538, 540, 542, 545, 550, 551, 552, 552, 555, 556, 560, 565, 566, 736, 736, 736, 778, 779, 782, 786, 801, 802, 803, 815, 828, 870, 881, 905, 1042, 1049, 1053, 1057, 1057, 1076, 1098, 1106, 1125]}, "dispersion_cm-1": {"(ζ, 0, 0)": {"ζ = 0": [-38, -28, -28, 0, 0, 0, 15, 15, 15, 33, 34, 46, 46, 47, 48, 52, 53, 53, 57, 61, "…", 1057, 1077, 1080, 1111, 1122], "ζ = 1/4*": [-35, -25, -22, 6, 16, 17, 19, 23, 24, 27, 36, 43, 45, 48, 48, 51, "…", 1057, 1077, 1090, 1109, 1123], "ζ = 1/2": [-22, -20, -19, -15, -10, 20, 20, 28, 31, 32, 38, 41, 42, 44, 45, "…", 1057, 1076, 1098, 1106, 1125]}, "(ζ, ζ, 0)": {"ζ = 0": [-38, -28, -28, 0, 0, 0, 15, 15, 15, 33, 34, 46, 46, 47, 48, 52, 53, 53, 57, 61, "…", 1057, 1077, 1080, 1111, 1122], "ζ = 1/3*": [-19, -19, -12, -12, -9, -9, 22, 22, 30, 32, 39, 39, 42, 46, 46, 48, 53, 53, 56, 56, 56, 60, "…", 1051, 1051, 1057, 1057, 1076, 1102, 1102, 1125], "ζ = 1/2": [-22, -20, -19, -15, -10, 20, 20, 28, 31, 32, 38, 41, 42, 44, 45, "…", 1057, 1076, 1098, 1106, 1125]}, "(0, 0, ζ)": {"ζ = 0": [-38, -28, -28, 0, 0, 0, 15, 15, 15, 33, 33, 46, 47, 47, 48, 53, 53, 53, 57, 61, 61, 63, 71, 71, "…", 1056, 1056, 1057, 1057, 1080, 1122, 1134], "ζ = 1/4*": [-30, -30, -30, -11, -11, 25, 29, 29, 38, 38, 42, 43, 43, 46, 48, 48, 51, 57, 61, 62, 63, 63, "…", 1056, 1056, 1063, 1063, 1072, 1108, 1143], "ζ = 1/2": [-38, -38, 18, 25, 28, 28, 31, 31, 35, 35, 35, 40, 41, 41, 48, 53, 53, 54, 56, 59, 59, 68, 68, "…", 1054, 1054, 1065, 1068, 1068, 1095, 1150]}}, "density_of_states": {"bin_width_cm-1": 100, "percent_of_modes": [25, 10, 5, 8, 8, 21, 0, 6, 7, 0, 6, 1], "percent_imaginary": 3.1}, "mean_frequency_cm-1": null, "zero_point_energy_meV_per_atom": null, "vibrational_entropy_J_per_K_mol_atoms": null, "isochoric_heat_capacity_J_per_K_mol_atoms": null}, "ground_state": {"method": "r²SCAN", "program": "our DFT code", "energy_above_hull_meV_per_atom": 0, "magnetic_order": "none"}, "notes_on_the_results": {"notes": ["There are imaginary modes at 4 of the 4 wavevectors that were calculated. The lowest calculated mode is 40i cm⁻¹ at L. It has 99% of its kinetic energy on F. F moves furthest. So the crystal would distort at 0 K, unless zero-point motion prevents it. Heat can make such a structure stable, which harmonic phonons can't show.", "The sums over the modes don't count as values, since they need every mode to be real. With every imaginary mode, which is 3.1% of all, taken as a real one of the same size, the sums over the zone give a mean frequency of 400 cm⁻¹, a zero-point energy of 74.5 meV per atom, and at 298 K an entropy of 26.1 and a heat capacity of 17.7 J/(K·mol of atoms). The lowest gap in the spectrum runs from 181 to 294 cm⁻¹."]}, "run_times": {"this_property": ["Our DFT code, r²SCAN single point (39 atoms, 48 k-points): 66 s on 4 vCPUs (AMD EPYC).", "Our DFT code, r²SCAN single point, 105 runs: from 25 s (39 atoms, 48 k-points) to 76 s (78 atoms, 24 k-points) on 16 vCPUs, summing to 90 min.", "Our DFT code, r²SCAN DFPT permittivity and Born charges with their ground state (39 atoms, 36 k-points, further k-points of its own for the field's response): 26 s on 16 vCPUs (AMD EPYC).", "phonopy, phonon spectrum and thermal properties from given force constants (39 atoms): 16 s on 4 vCPUs (Intel Xeon).", "phonopy, phonon density of states from given force constants (39 atoms): 3 s on 4 vCPUs (Intel Xeon).", "phonopy, phonon dispersion from given force constants (39 atoms): 2 s on 4 vCPUs (Intel Xeon).", "Together these used 24 vCPU-hours."]}}